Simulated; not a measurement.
{"formula": "Rb2Pt3S4", "space_group": "Fmmm", "property": "point defect", "of": {"defect": "interstitial S"}, "method": {"name": "HSE06 supercell at one k-point, with the atoms held where r²SCAN+rVV10 left them after a search in PBEsol, and corrected for its size", "program": "VASP 6.6.1, with our DFT code for the band gap and the permittivities, and pydefect 0.10.1 for the correction"}, "notes": ["Charges from 0 to −2 were calculated, in a supercell of 54 atoms whose images lie 10.9 Å apart. There, at one mean-value k-point, away from Γ, VASP relaxed nine defect structures with PBEsol, and then, with r²SCAN+rVV10, the best at each charge that the defect held. A relaxation stops, often at its first step in the second functional, once it is predicted to gain under 4 meV more in the first or 8 meV in the second, and that gain is counted. One that runs out of steps may have up to 50 meV left. The size correction (after Kumagai and Oba) uses a static permittivity of 6.9 to 10.1 by axis.", "Only its likeliest places were calculated, so a lower one may have been missed. Only the nearest neighbours are listed, so longer bonds may be left out.", "The remaining notes are on the crystal's structure and ground state.", "The gap in r²SCAN+rVV10 is typically 20 to 30% too narrow, by our tests."], "caution": "Some of these results are doubtful; see the notes after them.", "values": {"host_band_gap_eV": 2.37, "stable_charges": [0], "further_charges_may_be_stable": true, "transition_levels": []}, "structure": {"cell": {"a": 6.344, "b": 10.894, "c": 12.715}, "sites": [["Rb", "8i", 0, 0, 0.3479], ["Pt", "4a", 0, 0, 0], ["Pt", "8e", 0.25, 0.25, 0], ["S", "16m", 0, 0.1671, 0.1172]], "relaxed_in": "r²SCAN+rVV10", "starting_structure": "a measured one from the Crystallography Open Database"}, "ground_state": {"method": "r²SCAN+rVV10", "program": "our DFT code", "energy_above_hull_meV_per_atom": 16, "magnetic_order": "none"}, "notes_on_the_results": {"notes": ["VASP then ran HSE06 on three of the defect's structures and on the perfect cell, with the atoms held. Those are the states that were stable in r²SCAN or might become so, and the hybrid hasn't tested any other charge. The valence-band top is the perfect cell's highest level, moved by r²SCAN's step from its k-point to the true top, and the gap of 2.4 eV is HSE06's by our DFT code. These values leave out spin–orbit coupling, which narrows the ground state's gap by 0.02 eV.", "The defect is neutral at every Fermi level, with no level found in the gap. No positive state was found to be stable in the gap. No negative state was found to be stable in the gap (though the crossing (0/−1) lies only 0.12 eV inside the conduction band).", "Counting from the valence-band top, the study from r²SCAN+rVV10's energies, in the same gap, has no level in the gap.", "At a charge of 0, it has 1 S at 2.04 Å and 1 Pt at 2.28 Å, and one S atom has moved 0.9 Å away from it.", "No run was made at a positive charge, since the search stops where PBEsol shows no level of the defect's own for more holes, so such a state isn't ruled out.", "Another form of this crystal is 1 meV per atom lower, so this one may be unstable to a distortion that this supercell can't hold."], "on_the_method": {"known_error": "This sort of defect wasn't checked systematically, but donors' levels deeper than 0.1 eV were 0.3 eV from measured ones on average, and anion vacancies' 0.5 eV."}}, "run_times": {"this_property": ["Our DFT code, r²SCAN single point, 2 runs (9 atoms): 6 s (45 k-points) and 10 s (180 k-points) on 4 vCPUs (AMD EPYC).", "Our DFT code, r²SCAN single point with band energies, 3 runs (9 atoms, 45 k-points): from 6 s (bands at 15 k-points) to 13 s (bands at 60 k-points) on 4 vCPUs (AMD EPYC), summing to 27 s.", "Our DFT code, HSE06 single point with band energies (9 atoms, 45 k-points, bands at 6 k-points): 73 s on 16 vCPUs (Intel Xeon).", "Our DFT code, r²SCAN single point with band energies (9 atoms, 5×5×5 k-mesh, bands at 4 k-points): 12 s on 4 vCPUs (Intel Xeon).", "Our DFT code, r²SCAN DFPT Γ-point phonons, permittivity and Born charges with their ground state (9 atoms, 105 k-points, further k-points of its own for the field's response): 27 s on 16 vCPUs (AMD EPYC).", "pydefect, finite-size charge corrections, 8 runs: 2 to 3 s each on 4 vCPUs, summing to 21 s.", "Its runs, timed or not, include those on the perfect crystal, and the semilocal search for the defect's structures."]}}